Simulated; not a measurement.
{"film": "amorphous InGaZnO₄ of low density (5.53 g/cm³)", "defect": "an oxygen vacancy", "method": "Plane-wave PAW DFT in VASP 6.6.1, with the potentials In_d, Ga_d_GW, Zn, O and H, at 450 eV, in a periodic amorphous cell of about 72 metal atoms, made self-consistent at the one k-point (¼, ¼, ¼). Each run begins with a rough one in PBEsol, which in a charged cell gives a BRMIX warning, as it starts from neutral atoms. Every run is a single point at a structure that r²SCAN relaxed in our DFT code, in a cell that a learned potential had quenched. A defect's structure is a minimum from a search about one site. It needn't be the lowest there, nor its charge the stable one. The cell has one defect for about 100 O, and a uniform background cancels any charge. Its O are matched to the perfect film's by the least movement, which also names any vacant site, and a distance from the defect is from the nearest of that site and its H. The O K edge is the absorption of X-rays by one O's 1s electron, in the dipole approximation, as the mean of three polarisations. The cell is made self-consistent, without spin, with a whole 1s electron or half of one taken from that O and from the cell, in the meta-GGA r²SCAN or LAK. With that density held, the empty levels are found at four special k-points. A line's energy is its level, plus the cost in total energy of the whole hole in the same functional, plus one constant for each method, which puts crystalline ZnO's highest peak at 537.6 eV, the median of seven published spectra, which span 1.1 eV. Lines are Gaussians, 1 eV wide at half height, and there are no vibrations or excitations of a second electron. Everything is for 528 to 548 eV. The edge is where the cross-section first reaches 0.25 Mb, the mean energy is weighted by it, and a peak is a maximum that stands out by 3% of the highest. An initial-state shift is the depth of r²SCAN's 1s level with no hole, less the mean in the perfect cell. For that, the levels of the half of the atoms that lie furthest from the defect are aligned with the perfect cell's. The O is the hydroxyl's, or at a vacancy the one within 4 Å whose level the vacancy changes most, up or down. It's compared with the O at the same site of the perfect film. A film's spectrum would be the mean over all its O. In, Ga and Zn count as bonded to O within 2.65, 2.35 and 2.5 Å, and to H within 2.45, 2.2 and 2.25, and H to O within 1.3.", "film's_making": "The film is modelled by 8 cubic, periodic and stoichiometric cells of 168 atoms, with no surface and no hydrogen of their own. A learned potential cooled each from a melt, at 10 K/ps from 1,900 to 700 K, in a swollen box that it then released, which left it less dense, with wider voids. r²SCAN relaxed the cells to zero pressure, though a cube keeps a shear stress of about 1 GPa, and aged them: it put a vacancy (neutral, and +2) or a proton at each O, or a hydride beside each metal atom, relaxed, undid that and relaxed again, and kept any form that was over 0.04 eV lower with no O–O or metal–metal bond. A wider search can still find lower ones. A sputtered or ALD film isn't made so, and its structure may differ.", "known_errors": "At three sites in r²SCAN with a whole hole, a 3×3×3 mesh in place of the four k-points changed the cross-section by 1% on average, and moved the edge and peaks by at most 0.1 eV, though a faint peak can come or go. No larger cell was tried, and no second code has repeated a spectrum.", "lab_check": "Six measured peaks of crystalline β-Ga₂O₃, In₂O₃ and Mg(OH)₂ were compared with our nearest ones. On the scale that we had fixed beforehand, from the highest peaks of ZnO and MgO, r²SCAN's with a whole hole were 1.0 eV off on average, or 30% of the peaks' spacing, which misses our bar of 15%. That matched different peaks of MgO, so after seeing the spectra we set the scale here on ZnO alone. On it the miss is 0.5 eV (15%) with a whole hole in either functional, which is no fresh test. Half a hole does as well on the oxides, but gives no separate first peak in the hydroxide. The heights weren't checked, and we found no measured spectrum of a film like these or of a defect.", "series": "O K edges: oxygen vacancies in amorphous InGaZnO₄ of low density (5.53 g/cm³)", "cell": {"name": "cell 4, site 141", "atoms_with_no_defect": "In24 Ga24 Zn24 O96", "side_Å": 13.16, "film's_density_g/cm³": 5.53}, "charge": "0", "metals_about_the_vacant_site_in_the_perfect_film": "InGaZn", "atoms_within_4_Å_of_the_defect_or_described_below,_by_their_numbers_in_this_cell,_xyz_in_Å": "the vacant site: 0.00 0.00 0.00; Zn 52: 1.37 0.28 0.34; Ga 26: -0.47 0.88 -1.36; In 7: -1.06 -1.21 1.06; O 119: -0.90 2.46 -0.52; O 84: -1.31 0.54 2.31; Zn 49: -0.95 2.28 1.34; O 118: 0.87 0.73 -2.68; O 115: 0.42 -2.74 0.93; O 140: 2.63 -0.83 1.25; O 104: 2.43 1.86 -0.03; O 89: -1.94 0.60 -2.44; O 159: -2.84 -1.43 0.06; O 106: 0.48 -2.73 -1.93; Zn 55: 1.25 -1.17 -2.98; O 98: 0.80 2.41 2.34; Zn 48: 0.39 0.72 3.41; O 144: 0.58 -1.15 3.44; Ga 41: 1.25 -3.57 -0.48; In 10: 1.90 -2.40 2.45; In 11: -3.65 -0.15 -1.58; Zn 66: 1.84 3.40 1.02", "O": "atom 98", "is": "the most changed O within 4 Å", "neighbours_(and_how_many_O_each_metal_has)": "Zn at 1.95 Å (4 O), Zn at 1.95 Å (4 O), Zn at 2.02 Å (4 O), Zn at 2.04 Å (4 O)", "from_the_defect_Å": 3.45, "in_the_perfect_film": "Zn at 2.00 Å (4 O), Zn at 2.00 Å (4 O), Zn at 2.06 Å (4 O), Zn at 2.15 Å (4 O), Zn at 2.31 Å (4 O)", "moved_from_there_Å": 0.23, "initial-state_shift_in_r²SCAN_eV": 0.16, "of_which_the_change_from_the_perfect_film_eV": -0.22, "absorption_in_the_perfect_film": {"cross-section_in_Mb_at_every_0.5_eV_from_528_eV": {"r²SCAN, whole hole": "0.00 0.00 0.00 0.00 0.00 0.00 0.02 0.07 0.16 0.35 0.70 1.06 1.32 1.33 1.12 0.95 0.95 1.00 0.87 0.66 0.61 0.68 0.66 0.49 0.38 0.34 0.30 0.26 0.27 0.30 0.31 0.35 0.38 0.38 0.38 0.39 0.39 0.39 0.41 0.44 0.46", "r²SCAN, half a hole": "0.00 0.00 0.00 0.00 0.00 0.01 0.05 0.11 0.19 0.33 0.55 0.85 1.24 1.40 1.17 1.00 1.18 1.35 1.16 0.92 0.88 0.97 0.89 0.68 0.54 0.44 0.36 0.34 0.37 0.37 0.39 0.43 0.44 0.44 0.44 0.45 0.45 0.44 0.47 0.51 0.48", "LAK, whole hole": "0.00 0.00 0.00 0.00 0.00 0.01 0.04 0.09 0.20 0.44 0.82 1.12 1.26 1.17 0.99 0.90 0.95 0.98 0.81 0.63 0.61 0.65 0.58 0.42 0.35 0.32 0.29 0.26 0.27 0.31 0.32 0.36 0.39 0.38 0.37 0.37 0.37 0.38 0.41 0.45 0.44"}, "peaks_in_eV_(and_Mb)": {"r²SCAN, whole hole": "534.2 (1.36), 536.4 (1.00), 538.7 (0.69)", "r²SCAN, half a hole": "534.4 (1.40), 536.5 (1.35), 538.6 (0.97)", "LAK, whole hole": "534.0 (1.26), 536.3 (0.99), 538.5 (0.65)"}, "edge_eV": {"r²SCAN, whole hole": 532.28, "r²SCAN, half a hole": 532.24, "LAK, whole hole": 532.14}, "mean_energy_eV": {"r²SCAN, whole hole": 538.32, "r²SCAN, half a hole": 538.58, "LAK, whole hole": 538.27}}, "absorption_with_the_defect": {"cross-section_in_Mb_at_every_0.5_eV_from_528_eV": {"r²SCAN, whole hole": "0.00 0.00 0.00 0.00 0.00 0.00 0.02 0.08 0.19 0.40 0.68 0.94 1.10 1.07 0.94 0.87 0.88 1.02 0.97 0.67 0.54 0.58 0.63 0.61 0.49 0.39 0.35 0.34 0.37 0.40 0.42 0.44 0.45 0.45 0.42 0.40 0.38 0.36 0.37 0.41 0.45", "r²SCAN, half a hole": "0.00 0.00 0.00 0.00 0.00 0.02 0.06 0.12 0.24 0.41 0.58 0.79 1.00 1.05 0.94 0.89 1.07 1.33 1.16 0.86 0.77 0.79 0.82 0.77 0.63 0.50 0.44 0.46 0.49 0.49 0.49 0.52 0.55 0.53 0.51 0.48 0.43 0.41 0.43 0.49 0.48", "LAK, whole hole": "0.00 0.00 0.00 0.00 0.00 0.01 0.03 0.10 0.25 0.51 0.77 0.98 1.05 0.94 0.82 0.78 0.87 1.03 0.90 0.63 0.53 0.57 0.60 0.54 0.42 0.36 0.34 0.34 0.37 0.40 0.42 0.44 0.46 0.45 0.42 0.39 0.36 0.34 0.37 0.42 0.44"}, "peaks_in_eV_(and_Mb)": {"r²SCAN, whole hole": "534.1 (1.12), 536.7 (1.05), 539.1 (0.63), 544.2 (0.45)", "r²SCAN, half a hole": "534.3 (1.06), 536.5 (1.33), 539.0 (0.82), 544.1 (0.55)", "LAK, whole hole": "533.9 (1.06), 536.6 (1.04), 539.0 (0.60), 544.1 (0.46)"}, "edge_eV": {"r²SCAN, whole hole": 532.16, "r²SCAN, half a hole": 532.03, "LAK, whole hole": 532.0}, "mean_energy_eV": {"r²SCAN, whole hole": 538.62, "r²SCAN, half a hole": 538.88, "LAK, whole hole": 538.56}}, "change_from_the_perfect_film_eV": {"edge": {"r²SCAN, whole hole": -0.12, "r²SCAN, half a hole": -0.2, "LAK, whole hole": -0.14}, "mean energy": {"r²SCAN, whole hole": 0.3, "r²SCAN, half a hole": 0.3, "LAK, whole hole": 0.3}}, "run_times": ["r²SCAN ground state, with core levels and field gradients, in VASP, 2 runs (167 to 168 atoms): 605 to 845 s each on 16 vCPUs (AMD EPYC).", "r²SCAN single point with a core hole, and its absorption at that density, in VASP, 2 runs (167 to 168 atoms): 2,264 to 2,473 s each on 16 vCPUs (AMD EPYC, Intel Xeon).", "r²SCAN single point with half a core hole, and its absorption at that density, in VASP, 2 runs (167 to 168 atoms): 1,738 to 2,409 s each on 16 vCPUs (AMD EPYC).", "LAK single point with a core hole, and its absorption at that density, in VASP, 2 runs (167 to 168 atoms): 1,664 to 1,950 s each on 16 vCPUs (AMD EPYC).", "LAK ground state, with core levels and field gradients, in VASP, 2 runs (167 to 168 atoms): 794 to 904 s each on 16 vCPUs (AMD EPYC)."]}